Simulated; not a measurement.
{"formula": "Ba3Te2Se", "space_group": "P-3m1", "property": "Seebeck coefficient against doping and temperature", "of": {"carriers": "electrons"}, "method": {"name": "Boltzmann equation at a constant relaxation time, on r²SCAN's bands with spin–orbit coupling and without rVV10", "program": "The DFT code and BoltzTraP2 26.3.1", "known_error": "In our only tests with gaps over 1 eV in r²SCAN, on three oxides and TiCoSb, whose gaps reach 2.2 eV, it fell short of all 14 measured coefficients, typically by a third. Our checks add no k-points between the lines that a note describes, so a value can occasionally be off by several times what they show, above all where many bands cross near an edge, as in a supercell."}, "notes": ["Each mass is that of one parabolic band with as many electrons and the same conductivity or Seebeck coefficient.", "The values without an axis are for grains of all orientations side by side.", "While one sign of carrier conducts, the coefficient depends on how the relaxation time changes with energy, and not on its length. The second set of values has scattering in proportion to the density of states, which in doped crystals missed measurements by more, nearly always falling short, and sometimes had the wrong sign.", "The highest power factor is sought among the dopings of 10¹⁷ to 10²¹ per cm³ that give the coefficient the carriers' own sign, and leave the Fermi level within 0.5 eV of the gap.", "Doping only moves the Fermi level in the static crystal's bands, which is crude at 10²¹ per cm³. Phonon drag and polarons are left out, and whether the crystal can be so doped or so heated isn't calculated.", "The remaining notes are on the crystal's structure and ground state.", "The gap in r²SCAN+rVV10 is typically 20 to 30% too narrow, by our tests.", "With spin–orbit coupling a gap in r²SCAN+rVV10 is usually too narrow, so it needn't be nearer the real one than the gap without."], "structure": {"cell": {"a": 4.859, "c": 11.935}, "sites": [["Ba", "1a", 0, 0, 0], ["Ba", "2d", "1/3", "2/3", 0.3464], ["Te", "2d", "1/3", "2/3", 0.8269], ["Se", "1b", 0, 0, 0.5]], "relaxed_in": "r²SCAN+rVV10", "starting_structure": "a calculated one from the Open Quantum Materials Database"}, "values": {"net_doping_per_cm3": [1e+18, 1e+19, 1e+20, 1e+21], "seebeck_coefficient_microvolt_per_K": {"300 K": [-492, -296, -122, -31], "600 K": [-582, -385, -196, -60], "900 K": [-635, -438, -244, -85]}, "seebeck_coefficient_with_scattering_by_density_of_states_microvolt_per_K": {"300 K": [-447, -253, -89, -16], "600 K": [-536, -339, -154, -35], "900 K": [-587, -389, -199, -53]}, "seebeck_coefficient_by_axis_microvolt_per_K": {"a": {"300 K": [-492, -296, -122, -30], "600 K": [-582, -385, -196, -61], "900 K": [-636, -438, -245, -88]}, "c": {"300 K": [-492, -297, -122, -31], "600 K": [-582, -385, -196, -57], "900 K": [-634, -436, -243, -79]}}, "conductivity_over_relaxation_time_1e18_per_ohm_m_s": {"300 K": [0.07, 0.7, 6.9, 62], "600 K": [0.068, 0.68, 6.8, 61], "900 K": [0.066, 0.66, 6.6, 60]}, "conductivity_over_relaxation_time_by_axis_1e18_per_ohm_m_s": {"a": {"300 K": [0.071, 0.71, 7.0, 62], "600 K": [0.069, 0.69, 6.8, 62], "900 K": [0.067, 0.67, 6.6, 61]}, "c": {"300 K": [0.07, 0.69, 6.8, 61], "600 K": [0.068, 0.68, 6.7, 60], "900 K": [0.066, 0.66, 6.5, 58]}}, "undoped_seebeck_coefficient_microvolt_per_K": {"900 K": -486}, "undoped_seebeck_coefficient_with_scattering_by_density_of_states_microvolt_per_K": {"900 K": -484}, "undoped_seebeck_coefficient_by_axis_microvolt_per_K": {"a": {"900 K": -418}, "c": {"900 K": -645}}, "undoped_conductivity_over_relaxation_time_1e18_per_ohm_m_s": {"900 K": 0.00017}, "undoped_conductivity_over_relaxation_time_by_axis_1e18_per_ohm_m_s": {"a": {"900 K": 0.00018}, "c": {"900 K": 0.00015}}, "undoped_carriers_of_each_sign_per_cm3": {"900 K": 1800000000000000.0}, "fermi_level_above_the_conduction_band_bottom_eV": {"300 K": [-0.08, -0.02, 0.07, 0.34], "600 K": [-0.22, -0.1, 0.04, 0.34], "900 K": [-0.38, -0.2, 0.0, 0.33]}, "conductivity_mass_in_electron_masses": {"300 K": [0.4, 0.4, 0.41, 0.46], "600 K": [0.41, 0.41, 0.42, 0.46], "900 K": [0.42, 0.42, 0.43, 0.47]}, "seebeck_mass_in_electron_masses": {"300 K": [0.99, 0.99, 0.99, 1.0], "600 K": [1.0, 1.0, 1.0, 1.0], "900 K": [1.0, 1.0, 1.0, 1.0]}, "highest_power_factor_over_relaxation_time_1e10_W_per_m_K2_s": {"300 K": 10, "600 K": 29, "900 K": 50}, "doping_at_that_power_factor_per_cm3": {"300 K": 8e+19, "600 K": 2e+20, "900 K": 4e+20}, "seebeck_coefficient_at_that_power_factor_microvolt_per_K": {"300 K": -135, "600 K": -134, "900 K": -141}, "gap_of_these_bands_eV": 1.74}, "ground_state": {"method": "r²SCAN+rVV10", "program": "dft", "energy_above_hull_meV_per_atom": 11, "magnetic_order": "none"}, "notes_on_the_results": {"notes": ["The bands have a gap of 1.74 eV, against a gap of 1.98 eV without spin–orbit coupling.", "Within 0.3 eV of their bottom, the conduction bands have minima at M (3 valleys). Valleys with a barrier of under 15 meV between them count as one. Where two bands cross, the interpolation can make the crossing look like a valley.", "The sums count the calculated bands' states within 1.2 eV of the band edges, with BoltzTraP2's limit on the Fermi function's argument (fd._FD_XMAX) set to 60. For the second set, our script finds the mean squared velocity at each energy in bins of 0.005 meV, on up to eight randomly shifted k-meshes.", "BoltzTraP2 interpolated the bands from 474 k-points that symmetry leaves distinct, and misses further points near the edges by about 1 meV. The crystal's lattice planes lie up to 11.9 Å apart, so each k-point near a band edge was put on a line of 12 across the zone, at right angles to those planes. As a check, the sums were repeated with lines of half as many, and with a Fourier series that is smoother from one line to the next, each time with other random shifts. That changes the given tables of Seebeck coefficients and conductivities by 2% or less, with a coefficient's size taken as at least 86 μV/K and at most 500.", "The undoped values hang on the gap, and the coefficient above all on the assumption that electrons and holes have the same relaxation time. At 900 K they hold only for a perfect crystal, since a real one's defects can outnumber so few carriers. At 300 and 600 K so few carriers cross the gap that they aren't given."]}, "run_times": {"this_property": ["r²SCAN single point, 2 runs (6 atoms): 7 s (50 k-points) and 10 s (243 k-points) on 4 vCPUs (AMD EPYC).", "r²SCAN single point with band energies, 2 runs (6 atoms, 50 k-points): 10 s (bands at 20 k-points) and 14 s (bands at 52 k-points) on 4 vCPUs (AMD EPYC).", "r²SCAN+SOC single point with band energies, 3 runs (6 atoms, 50 k-points): from 9 s (bands at 31 k-points) to 24 s (bands at 116 k-points) on 16 vCPUs, summing to 49 s.", "r²SCAN+SOC single point with band energies, 2 runs (6 atoms, 50 k-points, bands at 145 k-points): 2.6 to 3.5 min each on 4 vCPUs (Intel Xeon).", "BoltzTraP2, band interpolation and Boltzmann transport, 3 runs (6 atoms, 7 bands): from 11 s to 13 s (both of those: 474 irreducible k-points) on 4 vCPUs (AMD EPYC), summing to 36 s.", "BoltzTraP2, band interpolation and search for valleys (6 atoms, 7 bands, 190 irreducible k-points): 2 s on 4 vCPUs (Intel Xeon).", "Together these used 43 vCPU-minutes."]}}